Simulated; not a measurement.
{"formula": "SrMoO3(SeO3)", "space_group": "P-1", "property": "refractive index and optical absorption", "method": {"name": "r²SCAN by independent particles, moved to HSE06's gap, without excitons, local fields, phonons or spin–orbit coupling", "program": "dft", "known_error": "In our tests on 54 crystals with direct gaps over 1.2 eV, it missed the refractive index measured below the gap by 3% on average, while Abbe numbers were about a quarter too high, and absorption near the edge was often only half the measured."}, "notes": ["The onsets share the error of HSE06's gap. In our tests on 25 oxides of early transition metals to which it gave 2 to 4 eV, HSE06 missed the measured gap, mostly an edge of absorption, by 0.4 eV on average, and was usually too wide.", "Coordinates of k are in the reciprocal axes of the conventional cell.", "The remaining notes are on the crystal's structure and ground state.", "The gap in r²SCAN is typically 20 to 30% too narrow, by our tests."], "structure": {"cell": {"a": 6.861, "b": 7.229, "c": 10.826, "alpha": 80.73, "beta": 78.49, "gamma": 89.42}, "sites": [["Sr", "2i", 0.1571, 0.2111, 0.1537], ["Sr", "2i", 0.2606, 0.3604, 0.488], ["Mo", "2i", 0.3345, 0.0553, 0.7936], ["Mo", "2i", 0.3335, 0.5496, 0.8022], ["Se", "2i", 0.1214, 0.6918, 0.2143], ["Se", "2i", 0.2178, 0.8571, 0.528], ["O", "2i", 0.012, 0.109, 0.8051], ["O", "2i", 0.0187, 0.1817, 0.393], ["O", "2i", 0.0216, 0.4781, 0.8228], ["O", "2i", 0.0817, 0.6304, 0.3745], ["O", "2i", 0.2304, 0.7855, 0.8235], ["O", "2i", 0.2924, 0.0665, 0.9537], ["O", "2i", 0.3016, 0.0284, 0.6013], ["O", "2i", 0.3224, 0.4457, 0.9568], ["O", "2i", 0.3342, 0.6557, 0.5875], ["O", "2i", 0.3619, 0.3141, 0.7248], ["O", "2i", 0.4128, 0.3889, 0.2467], ["O", "2i", 0.4192, 0.0067, 0.2379]], "relaxed_in": "r²SCAN", "starting_structure": "a guess, made by putting other elements into another crystal's structure, and relaxing or resizing it with learned potentials"}, "values": {"refractive_index_at_long_wavelengths": 2.03, "electronic_permittivity": 4.1, "refractive_index_at_589_nm": 2.09, "refractive_index_at_589_nm_by_polarisation": {"at 34° from c": 2.02, "at 48° from a": 2.06, "at 17° from b": 2.18}, "birefringence_at_long_wavelengths": 0.128, "birefringence_at_589_nm": 0.154, "abbe_number": 22, "onset_of_direct_absorption_at_1_per_μm_eV": 3.73, "onset_above_band_gap_eV": 0.12, "onset_of_direct_absorption_at_10_per_μm_eV": 4.34, "direct_absorption_at_589_nm_per_μm": 0, "efficiency_of_an_ideal_solar_cell_0.5_μm_thick_by_direct_absorption_percent": 0.4}, "ground_state": {"method": "r²SCAN", "program": "dft", "energy_above_hull_meV_per_atom": 0, "magnetic_order": "none"}, "notes_on_the_results": {"notes": ["Every transition is moved up by 0.97 eV, which makes the least direct gap 3.68 eV, as in HSE06. The band gap in HSE06 is 3.61 eV, and without phonons nothing is absorbed between the two.", "The transition across r²SCAN's least direct gap, at the zone-boundary point k = (0.5, 0.5, 0.5), is weak: its Kane energy 2|p|²/m is 0.03 eV, as a mean over polarisations. That is summed over the 2 transitions within about 0.03 eV of the lowest. The first transition at that point whose mean Kane energy is 1 eV or more lies 1.61 eV higher.", "Some polarisation reaches 1 per μm at 3.70 eV, and at 4.03 eV all of them do, a spread of 0.33 eV. The first polarisation lies at 14° from c and the last at 39° from c, 25° apart. In between, the strongest absorption falls back to 1.4 per μm, at 3.79 eV.", "Up to 11 eV, the mean ε₂, smoothed by 0.1 eV, has peaks of 4.6 at 6.0 eV and 3.9 at 8.6 eV."]}, "run_times": {"this_property": ["HSE06 single point with band energies (36 atoms, 24 k-points, bands at 6 k-points): 51 s on 32 vCPUs (AMD EPYC).", "r²SCAN single point with independent-particle optics (36 atoms, 36 k-points, 302 bands, k·p interpolation between the k-points): 64 s on 16 vCPUs (AMD EPYC).", "r²SCAN single point with independent-particle optics (36 atoms, 36 k-points, 1 k-point for the optics, 97 empty bands): 30 s on 16 vCPUs (AMD EPYC).", "Together these used 52 vCPU-minutes."]}}